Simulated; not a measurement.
{"formula": "CsNa2Cl3·2H2O", "space_group": "C2/c", "property": "band gap under pressure", "method": {"name": "r²SCAN, from cells of slightly less and more volume with the shape and atoms relaxed, at 0 K", "program": "dft", "known_error": "In our tests of r²SCAN on nine mostly stiff crystals without moments, the gap's dE/d ln V was on average 1.0 eV from the measured one and its dE/dP 7 meV per GPa, though a soft crystal's error per GPa can be many times that."}, "notes": ["The remaining notes are on the crystal's structure and ground state.", "The gap in r²SCAN is typically 20 to 30% too narrow, by our tests."], "values": {"gap_slope_with_pressure_meV_per_GPa": 172, "gap_slope_with_log_volume_eV": -3.54, "least_direct_gap_slope_with_log_volume_eV": -3.37, "hydrostatic_bulk_modulus_GPa": 20.6}, "structure": {"cell": {"a": 17.054, "b": 5.806, "c": 10.627, "beta": 127.33}, "sites": [["Cs", "4c", 0.25, 0.25, 0], ["Na", "4a", 0, 0, 0], ["Na", "4e", 0, 0.335, 0.25], ["O", "8f", 0.1071, 0.2962, 0.1811], ["H", "8f", 0.1133, 0.4348, 0.1353], ["H", "8f", 0.1755, 0.251, 0.261], ["Cl", "4e", 0, 0.8199, 0.25], ["Cl", "8f", 0.1584, 0.2677, 0.5736]], "relaxed_in": "r²SCAN", "starting_structure": "a measured one from the Crystallography Open Database"}, "ground_state": {"method": "r²SCAN", "program": "dft", "energy_above_hull_meV_per_atom": 0, "band_gap_eV": 5.59, "magnetic_order": "none"}, "notes_on_the_results": {"notes": ["With 2% less and more volume (steps of 0.02 in ln V), and the shape and atoms relaxed, the pressure changes by +0.43 and −0.39 GPa, which is a bulk modulus of 20.6 GPa. Each 1% of volume changes a by 0.24%, b by 0.32% and c by 0.48%, and the angles too.", "The r²SCAN gap changes by +71 meV when squeezed and by −70 meV when stretched, so dE/d ln V is −3.54 eV and dE/dP is 171.8 meV per GPa.", "The least direct gap changes by +68 meV when squeezed and by −67 meV when stretched, so its dE/d ln V is −3.37 eV and its dE/dP is 163.4 meV per GPa."]}, "run_times": {"this_property": ["r²SCAN relaxation in a fixed cell, 7 runs (24 atoms, 108 k-points): from 16 s (2 steps) to 30 s (4 steps) on 16 vCPUs (AMD EPYC), summing to 2.6 min.", "r²SCAN single point with band energies, 3 runs (24 atoms): from 12 s (30 k-points, bands at 49 k-points) to 13 s (24 k-points, bands at 50 k-points) on 16 vCPUs (AMD EPYC), summing to 38 s.", "Together these used 51 vCPU-minutes."]}}